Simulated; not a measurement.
{"formula": "MgCr2O(PO4)2", "space_group": "Pnma", "property": "band gap", "method": {"name": "HSE06, without phonons or spin–orbit coupling", "program": "dft", "known_error": "In our tests on 44 magnetic insulators of 3d metals, HSE06 missed the measured gap, mostly an edge of absorption, by 0.7 eV on average, and was usually too wide."}, "notes": ["Excitations within a partly filled d shell can absorb light far below this gap.", "The remaining notes are on the crystal's structure and ground state.", "r²SCAN+U can choose the wrong magnetic order, or give one to a crystal that really has none."], "caution": "The crystal's structure or ground state is in some doubt; see the notes after the results.", "structure": {"cell": {"a": 13.967, "b": 6.223, "c": 7.086}, "sites": [["Mg", "4c", 0.2216, 0.25, 0.0833], ["Cr", "4a", 0, 0, 0], ["Cr", "4c", 0.1241, 0.25, 0.6415], ["P", "4c", 0.3087, 0.25, 0.6112], ["P", "4c", 0.4257, 0.25, 0.1309], ["O", "4c", 0.0021, 0.25, 0.5153], ["O", "4c", 0.056, 0.25, 0.8723], ["O", "4c", 0.2364, 0.25, 0.4469], ["O", "4c", 0.2456, 0.25, 0.7916], ["O", "4c", 0.4733, 0.25, 0.3297], ["O", "8d", 0.1321, 0.5396, 0.1105], ["O", "8d", 0.1444, 0.5611, 0.6201]], "relaxed_in": "r²SCAN+U (U = 1 eV on Cr)", "starting_structure": "a calculated one from the Materials Project"}, "values": {"band_gap_eV": 3.98, "gap_type": "direct", "valence_top_at": "Γ", "conduction_bottom_at": "Γ", "least_direct_gap_eV": 3.98, "sizes_of_the_largest_moments_within_atomic_spheres_μB": {"Cr": 2.47}}, "ground_state": {"method": "r²SCAN+U", "program": "dft", "energy_above_hull_meV_per_atom": 40, "band_gap_eV": 2.34, "magnetic_order": "ferromagnetic", "kind_of_order_is_decided_in_this_method": false}, "notes_on_the_results": {"notes": ["Both edges belong to the majority spin.", "The remaining notes are on the crystal's structure and ground state.", "The magnetic order is undecided, since the lowest states are too close to rank with confidence."]}, "run_times": {"this_property": ["HSE06 single point with band energies (56 atoms, 18 k-points, bands at 6 k-points, spin-polarised): 84 s on 32 vCPUs (AMD EPYC)."]}}